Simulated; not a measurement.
{"material": "amorphous Zn₀.₉Ga₀.₁O₀.₇₆N₀.₁₉ on GaN", "family": "amorphous insulators on GaN and silicon carbide", "design": {"channel": "GaN", "host": "Zn", "guest": "Ga", "share": 0.1, "nitrogen": 0.2}, "what": "one periodic stack of amorphous Zn₀.₉Ga₀.₁O₀.₇₆N₀.₁₉ and GaN(0001), with two interfaces", "formula": "Ga128Zn70H18N136O67", "method": "Quenched from the melt with the learned potential PET-MAD, and partly relaxed in r²SCAN with the channel's inner planes held. The barriers use this stack's line-up, HSE06 edges for the channel, and dielectric-dependent PBE0 edges for the vibrating glass. The channel is two mirrored halves, whose backs are capped with hydrogen and face each other across a gap.", "check_against_measurements": {"summary": "Barriers for holes were compared with 18 photoemission values from three groups, mostly of simple oxides on GaN. A change of insulator within one group's values was 0.63 eV off, against 1.03 eV for predicting no change, but among the metal oxides alone it was hardly better than predicting no change. Barriers for electrons failed the same check (1.6 eV off, no better than no change), and oxynitrides, the interface's own dipole and the other properties are unchecked.", "properties": {"barrier for holes": {"bar": "missed, with an error in a change of 0.63 eV, where 0.5 was allowed and predicting no change gives 1.03", "least_change_taken_as_resolved": "0.65 eV"}}, "failed": {"barrier for electrons": "an error in a change of 1.63 eV, against a bar of 0.50 and 1.60 for predicting no change"}}, "known_limit": "Against 12 measured cases on GaN and SiC, ten of this method's conduction edges were within about 0.8 eV, as often high as low. MgO's was about 3 eV too low, and that of an oxide of Al and Ti 1.5 eV too high. So a change in the barrier for electrons between insulators was no better than predicting none.", "caveats": ["By our own rule, a cell is partly crystallised if its cations' strongest Bragg peak is over half a perfect crystal's. Glassy ones have 0.15 to 0.4 of it, and some lie between.", "The hybrid's gaps of these glasses can miss those of real films by about 2 eV either way. Silica's is 9.9 eV against a measured 8.9 (Afanas'ev and Stesmans, 2000), and MgO's barriers on GaN are 2.3 eV for holes and 0.1 for electrons, against a measured 1.2 and 2.8 (Supardan and colleagues, 2019)."], "against_photoemission": "This very pair wasn't compared. In the check's ZnO on GaN, the barrier for holes is 0.71 eV below one group's measured value. Nitrogen moves the valence edge, and this design may miss by another amount.", "quench_ps": 14.7, "partly_crystallised": false, "strongest_bragg_peak_of_the_cations": 0.314, "barriers_ev": {"electrons": -0.287, "holes": -0.625}, "r2scan_gap_at_one_k_point_ev": 1.037, "largest_force_left_ev_angstrom": 0.068, "structure_from_learned_potential": {"lattice_angstrom": [[9.567, 5.524, 0.0], [-9.567, 5.524, 0.0], [0.0, 0.0, 50.956]], "sites_fractional": [["Ga", 0.0017, 0.5022, 0.5505], ["Ga", 0.1692, 0.835, 0.552], ["Ga", 0.0039, 0.002, 0.5507], ["Ga", 0.167, 0.3334, 0.5503], ["Ga", 0.333, 0.6683, 0.5503], ["Ga", 0.3376, 0.1712, 0.5516], ["Ga", 0.4988, 0.5032, 0.5472], ["Ga", 0.6656, 0.8314, 0.5493], ["Ga", 0.5022, 0.0017, 0.5499], ["Ga", 0.6691, 0.3371, 0.5489], ["Ga", 0.8359, 0.6703, 0.5503], ["Ga", 0.834, 0.1672, 0.5503], ["N", 0.1673, 0.6681, 0.538], ["N", 0.3361, 0.0045, 0.5387], ["N", 0.1708, 0.1685, 0.5386], ["N", 0.3298, 0.5012, 0.5373], ["N", 0.4998, 0.8342, 0.5378], ["N", 0.5011, 0.3345, 0.5376], ["N", 0.6694, 0.668, 0.5371], ["N", 0.835, 0.0009, 0.5385], ["N", 0.6689, 0.1691, 0.5381], ["N", 0.8358, 0.5032, 0.538], ["N", 0.0027, 0.8359, 0.5381], ["N", 1.0, 0.3336, 0.5383], ["Ga", 0.1668, 0.6672, 0.4997], ["Ga", 0.3331, 0.0004, 0.5], ["Ga", 0.1675, 0.1668, 0.4998], ["Ga", 0.3321, 0.5003, 0.4991], ["Ga", 0.4996, 0.8332, 0.4994], ["Ga", 0.4995, 0.3325, 0.4992], ["Ga", 0.6679, 0.6673, 0.499], ["Ga", 0.834, 0.0003, 0.4997], ["Ga", 0.667, 0.1667, 0.4994], ["Ga", 0.8341, 0.5009, 0.4995], ["Ga", 0.0008, 0.8337, 0.4998], ["Ga", 0.0001, 0.3336, 0.4997], ["N", 0.0, 0.5, 0.4871], ["N", 0.1667, 0.8333, 0.4871], ["N", 0.0, 0.0, 0.4871], ["N", 0.1667, 0.3333, 0.4871], ["N", 0.3333, 0.6667, 0.4871], ["N", 0.3333, 0.1667, 0.4871], ["N", 0.5, 0.5, 0.4871], ["N", 0.6667, 0.8333, 0.4871], ["N", 0.5, 0.0, 0.4871], ["N", 0.6667, 0.3333, 0.4871], ["N", 0.8333, 0.6667, 0.4871], ["N", 0.8333, 0.1667, 0.4871], ["Ga", 0.0, 0.5, 0.4487], ["Ga", 0.1667, 0.8333, 0.4487], ["Ga", 0.0, 0.0, 0.4487], ["Ga", 0.1667, 0.3333, 0.4487], ["Ga", 0.3333, 0.6667, 0.4487], ["Ga", 0.3333, 0.1667, 0.4487], ["Ga", 0.5, 0.5, 0.4487], ["Ga", 0.6667, 0.8333, 0.4487], ["Ga", 0.5, 0.0, 0.4487], ["Ga", 0.6667, 0.3333, 0.4487], ["Ga", 0.8333, 0.6667, 0.4487], ["Ga", 0.8333, 0.1667, 0.4487], ["N", 0.1667, 0.6667, 0.4361], ["N", 0.3333, 1.0, 0.4361], ["N", 0.1667, 0.1667, 0.4361], ["N", 0.3333, 0.5, 0.4361], ["N", 0.5, 0.8333, 0.4361], ["N", 0.5, 0.3333, 0.4361], ["N", 0.6667, 0.6667, 0.4361], ["N", 0.8333, 1.0, 0.4361], ["N", 0.6667, 0.1667, 0.4361], ["N", 0.8333, 0.5, 0.4361], ["N", 0.0, 0.8333, 0.4361], ["N", 1.0, 0.3333, 0.4361], ["Ga", 0.1667, 0.6667, 0.3977], ["Ga", 0.3333, 1.0, 0.3977], ["Ga", 0.1667, 0.1667, 0.3977], ["Ga", 0.3333, 0.5, 0.3977], ["Ga", 0.5, 0.8333, 0.3977], ["Ga", 0.5, 0.3333, 0.3977], ["Ga", 0.6667, 0.6667, 0.3977], ["Ga", 0.8333, 1.0, 0.3977], ["Ga", 0.6667, 0.1667, 0.3977], ["Ga", 0.8333, 0.5, 0.3977], ["Ga", 0.0, 0.8333, 0.3977], ["Ga", 1.0, 0.3333, 0.3977], ["N", 0.0, 0.5, 0.3852], ["N", 0.1667, 0.8333, 0.3852], ["N", 0.0, 0.0, 0.3852], ["N", 0.1667, 0.3333, 0.3852], ["N", 0.3333, 0.6667, 0.3852], ["N", 0.3333, 0.1667, 0.3852], ["N", 0.5, 0.5, 0.3852], ["N", 0.6667, 0.8333, 0.3852], ["N", 0.5, 0.0, 0.3852], ["N", 0.6667, 0.3333, 0.3852], ["N", 0.8333, 0.6667, 0.3852], ["N", 0.8333, 0.1667, 0.3852], ["Ga", 0.0, 0.5, 0.3468], ["Ga", 0.1667, 0.8333, 0.3468], ["Ga", 0.0, 0.0, 0.3468], ["Ga", 0.1667, 0.3333, 0.3468], ["Ga", 0.3333, 0.6667, 0.3468], ["Ga", 0.3333, 0.1667, 0.3468], ["Ga", 0.5, 0.5, 0.3468], ["Ga", 0.6667, 0.8333, 0.3468], ["Ga", 0.5, 0.0, 0.3468], ["Ga", 0.6667, 0.3333, 0.3468], ["Ga", 0.8333, 0.6667, 0.3468], ["Ga", 0.8333, 0.1667, 0.3468], ["N", 0.1667, 0.6667, 0.3342], ["N", 0.3333, 1.0, 0.3342], ["N", 0.1667, 0.1667, 0.3342], ["N", 0.3333, 0.5, 0.3342], ["N", 0.5, 0.8333, 0.3342], ["N", 0.5, 0.3333, 0.3342], ["N", 0.6667, 0.6667, 0.3342], ["N", 0.8333, 1.0, 0.3342], ["N", 0.6667, 0.1667, 0.3342], ["N", 0.8333, 0.5, 0.3342], ["N", 0.0, 0.8333, 0.3342], ["N", 1.0, 0.3333, 0.3342], ["H", 0.3333, 1.0, 0.3142], ["H", 0.1667, 0.1667, 0.3142], ["H", 0.3333, 0.5, 0.3142], ["H", 0.5, 0.8333, 0.3142], ["H", 0.6667, 0.6667, 0.3142], ["H", 0.6667, 0.1667, 0.3142], ["H", 0.8333, 0.5, 0.3142], ["H", 0.0, 0.8333, 0.3142], ["H", 1.0, 0.3333, 0.3142], ["Ga", 0.9982, 0.5002, 0.0003], ["Ga", 0.1674, 0.8316, 0.0008], ["Ga", 0.9994, 0.0028, 0.0015], ["Ga", 0.1678, 0.3337, 0.0026], ["Ga", 0.33, 0.6629, 0.9981], ["Ga", 0.3345, 0.1697, 0.999], ["Ga", 0.497, 0.4979, 0.0011], ["Ga", 0.6637, 0.8331, 0.0002], ["Ga", 0.496, 0.9963, 0.0001], ["Ga", 0.6706, 0.333, 0.998], ["Ga", 0.8321, 0.6678, 0.0007], ["Ga", 0.83, 0.1662, 0.001], ["N", 0.1658, 0.6655, 0.0126], ["N", 0.3319, 0.0004, 0.0123], ["N", 0.1672, 0.1654, 0.0134], ["N", 0.3339, 0.5014, 0.0134], ["N", 0.4967, 0.8307, 0.0121], ["N", 0.5028, 0.3332, 0.0122], ["N", 0.6654, 0.6672, 0.0123], ["N", 0.8311, 0.9988, 0.0127], ["N", 0.6626, 0.1646, 0.0124], ["N", 0.8319, 0.501, 0.0124], ["N", 0.9999, 0.8342, 0.0121], ["N", 0.9978, 0.3332, 0.0128], ["Ga", 0.1671, 0.6663, 0.0509], ["Ga", 0.3335, 0.0006, 0.0508], ["Ga", 0.1675, 0.1664, 0.0514], ["Ga", 0.334, 0.5011, 0.0513], ["Ga", 0.4991, 0.8327, 0.0507], ["Ga", 0.5007, 0.333, 0.0506], ["Ga", 0.6665, 0.6668, 0.051], ["Ga", 0.8328, 0.9998, 0.0512], ["Ga", 0.6657, 0.1667, 0.0508], ["Ga", 0.8327, 0.4995, 0.0508], ["Ga", 0.0002, 0.8333, 0.0511], ["Ga", 0.9996, 0.3335, 0.0512], ["N", 0.0, 0.5, 0.0635], ["N", 0.1667, 0.8333, 0.0635], ["N", 0.0, 0.0, 0.0635], ["N", 0.1667, 0.3333, 0.0635], ["N", 0.3333, 0.6667, 0.0635], ["N", 0.3333, 0.1667, 0.0635], ["N", 0.5, 0.5, 0.0635], ["N", 0.6667, 0.8333, 0.0635], ["N", 0.5, 0.0, 0.0635], ["N", 0.6667, 0.3333, 0.0635], ["N", 0.8333, 0.6667, 0.0635], ["N", 0.8333, 0.1667, 0.0635], ["Ga", 0.0, 0.5, 0.1019], ["Ga", 0.1667, 0.8333, 0.1019], ["Ga", 0.0, 0.0, 0.1019], ["Ga", 0.1667, 0.3333, 0.1019], ["Ga", 0.3333, 0.6667, 0.1019], ["Ga", 0.3333, 0.1667, 0.1019], ["Ga", 0.5, 0.5, 0.1019], ["Ga", 0.6667, 0.8333, 0.1019], ["Ga", 0.5, 0.0, 0.1019], ["Ga", 0.6667, 0.3333, 0.1019], ["Ga", 0.8333, 0.6667, 0.1019], ["Ga", 0.8333, 0.1667, 0.1019], ["N", 0.1667, 0.6667, 0.1145], ["N", 0.3333, 1.0, 0.1145], ["N", 0.1667, 0.1667, 0.1145], ["N", 0.3333, 0.5, 0.1145], ["N", 0.5, 0.8333, 0.1145], ["N", 0.5, 0.3333, 0.1145], ["N", 0.6667, 0.6667, 0.1145], ["N", 0.8333, 1.0, 0.1145], ["N", 0.6667, 0.1667, 0.1145], ["N", 0.8333, 0.5, 0.1145], ["N", 0.0, 0.8333, 0.1145], ["N", 1.0, 0.3333, 0.1145], ["Ga", 0.1667, 0.6667, 0.1529], ["Ga", 0.3333, 1.0, 0.1529], ["Ga", 0.1667, 0.1667, 0.1529], ["Ga", 0.3333, 0.5, 0.1529], ["Ga", 0.5, 0.8333, 0.1529], ["Ga", 0.5, 0.3333, 0.1529], ["Ga", 0.6667, 0.6667, 0.1529], ["Ga", 0.8333, 1.0, 0.1529], ["Ga", 0.6667, 0.1667, 0.1529], ["Ga", 0.8333, 0.5, 0.1529], ["Ga", 0.0, 0.8333, 0.1529], ["Ga", 1.0, 0.3333, 0.1529], ["N", 0.0, 0.5, 0.1655], ["N", 0.1667, 0.8333, 0.1655], ["N", 0.0, 0.0, 0.1655], ["N", 0.1667, 0.3333, 0.1655], ["N", 0.3333, 0.6667, 0.1655], ["N", 0.3333, 0.1667, 0.1655], ["N", 0.5, 0.5, 0.1655], ["N", 0.6667, 0.8333, 0.1655], ["N", 0.5, 0.0, 0.1655], ["N", 0.6667, 0.3333, 0.1655], ["N", 0.8333, 0.6667, 0.1655], ["N", 0.8333, 0.1667, 0.1655], ["Ga", 0.0, 0.5, 0.2039], ["Ga", 0.1667, 0.8333, 0.2039], ["Ga", 0.0, 0.0, 0.2039], ["Ga", 0.1667, 0.3333, 0.2039], ["Ga", 0.3333, 0.6667, 0.2039], ["Ga", 0.3333, 0.1667, 0.2039], ["Ga", 0.5, 0.5, 0.2039], ["Ga", 0.6667, 0.8333, 0.2039], ["Ga", 0.5, 0.0, 0.2039], ["Ga", 0.6667, 0.3333, 0.2039], ["Ga", 0.8333, 0.6667, 0.2039], ["Ga", 0.8333, 0.1667, 0.2039], ["N", 0.1667, 0.6667, 0.2164], ["N", 0.3333, 1.0, 0.2164], ["N", 0.1667, 0.1667, 0.2164], ["N", 0.3333, 0.5, 0.2164], ["N", 0.5, 0.8333, 0.2164], ["N", 0.5, 0.3333, 0.2164], ["N", 0.6667, 0.6667, 0.2164], ["N", 0.8333, 1.0, 0.2164], ["N", 0.6667, 0.1667, 0.2164], ["N", 0.8333, 0.5, 0.2164], ["N", 0.0, 0.8333, 0.2164], ["N", 1.0, 0.3333, 0.2164], ["H", 0.3333, 1.0, 0.2365], ["H", 0.1667, 0.1667, 0.2365], ["H", 0.3333, 0.5, 0.2365], ["H", 0.5, 0.8333, 0.2365], ["H", 0.6667, 0.6667, 0.2365], ["H", 0.6667, 0.1667, 0.2365], ["H", 0.8333, 0.5, 0.2365], ["H", 0.0, 0.8333, 0.2365], ["H", 1.0, 0.3333, 0.2365], ["O", 0.4976, 0.4975, 0.964], ["O", 0.2773, 0.3488, 0.9109], ["N", 0.582, 0.3295, 0.7888], ["Zn", 0.3121, 0.0152, 0.8593], ["Zn", 0.5039, 0.1734, 0.9536], ["O", 0.8041, 0.6181, 0.8309], ["Zn", 0.4874, 0.3895, 0.7134], ["O", 0.6527, 0.8646, 0.8747], ["Zn", 0.3345, 0.7964, 0.655], ["Zn", 0.6668, 0.8405, 0.6638], ["Zn", 0.8319, 0.5113, 0.6053], ["Zn", 0.5125, 0.5051, 0.6552], ["O", 0.0003, 0.3105, 0.6399], ["O", 0.1243, 0.7573, 0.7474], ["Zn", 0.9943, 0.8567, 0.894], ["N", 0.1369, 0.1213, 0.6456], ["Ga", 0.4228, 0.1517, 0.7983], ["Zn", 0.6123, 0.0381, 0.7714], ["O", 0.7775, 0.6633, 0.8803], ["Ga", 0.4004, 0.101, 0.7444], ["O", 0.3363, 0.6676, 0.5875], ["O", 0.5199, 0.0507, 0.803], ["O", 0.372, 0.986, 0.64], ["Zn", 0.4095, 0.5717, 0.7016], ["O", 0.7696, 0.282, 0.8379], ["O", 0.7799, 0.357, 0.9019], ["O", 0.3753, 0.7, 0.7225], ["O", 0.719, 0.6671, 0.7815], ["Zn", 0.4885, 0.6609, 0.9481], ["Zn", 0.6753, 0.3428, 0.7547], ["O", 0.619, 0.5036, 0.6247], ["O", 0.5137, 0.0058, 0.5869], ["O", 0.9913, 0.8515, 0.7967], ["N", 0.1771, 0.8379, 0.5887], ["O", 0.664, 0.8358, 0.9628], ["Zn", 0.3311, 0.5014, 0.6023], ["Zn", 0.326, 0.8152, 0.9451], ["Zn", 0.103, 0.9138, 0.7635], ["O", 0.9133, 0.1565, 0.7194], ["Zn", 0.5978, 0.2985, 0.6694], ["Zn", 0.1648, 0.6703, 0.6038], ["N", 0.9607, 0.2136, 0.871], ["Zn", 0.7246, 0.6558, 0.7414], ["Zn", 0.5304, 0.4666, 0.7775], ["O", 0.1643, 0.8325, 0.9631], ["Zn", 0.0396, 0.5274, 0.8262], ["O", 0.3585, 0.1927, 0.5904], ["O", 0.8407, 0.6754, 0.5872], ["O", 0.8293, 0.6748, 0.9628], ["O", 0.2219, 0.4113, 0.6903], ["N", 0.323, 0.6545, 0.961], ["N", 0.3348, 0.1705, 0.9608], ["O", 0.4611, 0.5116, 0.856], ["O", 0.6689, 0.0501, 0.9119], ["Zn", 0.9994, 0.3364, 0.6035], ["N", 0.9387, 0.5328, 0.795], ["Zn", 0.8339, 0.8446, 0.949], ["O", 0.5295, 0.2496, 0.7267], ["Zn", 0.1806, 0.4509, 0.7847], ["O", 0.162, 0.3283, 0.5872], ["Zn", 0.1749, 0.6769, 0.7115], ["O", 0.7548, 0.2179, 0.7504], ["Zn", 0.3264, 0.3292, 0.9471], ["O", 0.8094, 0.5276, 0.7392], ["O", 0.5265, 0.8563, 0.6405], ["Zn", 0.7502, 0.3759, 0.8083], ["Zn", 0.0156, 0.8401, 0.6026], ["Zn", 0.8982, 0.9791, 0.7155], ["Zn", 0.6919, 0.6888, 0.6079], ["Zn", 0.6671, 0.1762, 0.603], ["O", 0.349, 0.4099, 0.7934], ["N", 0.0946, 0.2988, 0.7599], ["Zn", 0.3317, 0.4541, 0.8283], ["Zn", 0.1615, 0.1776, 0.6087], ["N", 0.6812, 0.3339, 0.9596], ["Zn", 0.8383, 0.8802, 0.7767], ["O", 0.3025, 0.8402, 0.6901], ["Ga", 0.8664, 0.6572, 0.7967], ["O", 0.8679, 0.5034, 0.6404], ["Zn", 0.8566, 0.548, 0.8932], ["Zn", 0.9771, 0.762, 0.7197], ["O", 0.1441, 0.4298, 0.8241], ["O", 0.9948, 0.5061, 0.9636], ["O", 0.306, 0.1009, 0.8272], ["Zn", 0.0973, 0.2917, 0.8974], ["Zn", 0.4215, 0.4905, 0.8922], ["Zn", 0.5007, 0.8977, 0.8885], ["O", 0.0444, 0.4917, 0.7258], ["Zn", 0.1937, 0.2163, 0.7788], ["Zn", 0.3058, 0.7938, 0.7618], ["O", 0.1749, 0.6353, 0.6414], ["Zn", 0.9988, 0.1839, 0.9511], ["N", 0.4512, 0.9631, 0.7458], ["Zn", 0.5609, 0.0351, 0.6566], ["O", 0.4882, 0.991, 0.9625], ["Zn", 0.1595, 0.6791, 0.8895], ["Zn", 0.9716, 0.7071, 0.8511], ["O", 0.764, 0.3143, 0.6874], ["Zn", 0.9967, 0.6673, 0.9489], ["O", 0.7764, 0.0101, 0.7728], ["O", 0.0137, 0.7094, 0.912], ["Ga", 0.7005, 0.7624, 0.8957], ["Zn", 0.1726, 0.4616, 0.6546], ["Zn", 0.5948, 0.1081, 0.8374], ["Zn", 0.6475, 0.5821, 0.8488], ["Zn", 0.8761, 0.4762, 0.7076], ["Zn", 0.3427, 0.9972, 0.6022], ["Ga", 0.9598, 0.9563, 0.6516], ["O", 0.829, 0.1635, 0.5879], ["Zn", 0.6231, 0.1854, 0.893], ["Zn", 0.0264, 0.2246, 0.8361], ["N", 0.2761, 0.095, 0.7695], ["O", 0.1716, 0.33, 0.9667], ["Zn", 0.1584, 0.4887, 0.949], ["Zn", 0.9931, 0.55, 0.7586], ["Zn", 0.1696, 0.0044, 0.9548], ["O", 0.486, 0.4985, 0.583], ["Zn", 0.1045, 0.3509, 0.7221], ["Zn", 0.8058, 0.0513, 0.8859], ["Zn", 0.8282, 0.9949, 0.6007], ["O", 0.6576, 0.2101, 0.6393], ["Zn", 0.4177, 0.6111, 0.7539], ["O", 0.8239, 0.1592, 0.9646], ["O", 0.5535, 0.6593, 0.677], ["O", 0.9998, 0.0097, 0.9635], ["Zn", 0.8547, 0.3331, 0.6531], ["N", 0.9113, 0.8577, 0.7402], ["O", 0.9998, 0.6646, 0.6928], ["N", 0.52, 0.5336, 0.7385], ["O", 0.8002, 0.8722, 0.6296], ["N", 0.019, 0.568, 0.8643], ["O", 0.6588, 0.8237, 0.5857], ["O", 0.0978, 0.9032, 0.8612], ["O", 0.6084, 0.9981, 0.6916], ["O", 0.0143, 0.3351, 0.9273], ["O", 0.0358, 0.8406, 0.6415], ["Zn", 0.5038, 0.8328, 0.6033], ["N", 0.4553, 0.336, 0.6773], ["Ga", 0.9019, 0.1793, 0.7572], ["O", 0.6646, 0.3427, 0.5863], ["O", 0.8676, 0.9014, 0.912], ["Zn", 0.23, 0.0174, 0.6488], ["Ga", 0.4539, 0.8895, 0.7123], ["Zn", 0.7416, 0.1654, 0.7116], ["O", 0.0073, 0.0091, 0.5876], ["Zn", 0.1049, 0.9986, 0.8226], ["O", 0.324, 0.4453, 0.6371], ["O", 0.0609, 0.1325, 0.8097], ["Zn", 0.897, 0.3524, 0.8682], ["Zn", 0.2625, 0.281, 0.6671], ["O", 0.9977, 0.4976, 0.5872], ["Zn", 0.6617, 0.4925, 0.9532], ["Zn", 0.0134, 0.6666, 0.6553], ["Ga", 0.5177, 0.3686, 0.6], ["O", 0.5577, 0.63, 0.9153], ["O", 0.8524, 0.9275, 0.6801], ["Zn", 0.6609, 0.0026, 0.9479], ["N", 0.4895, 0.0496, 0.8699], ["O", 0.3257, 0.7853, 0.9071], ["Zn", 0.8411, 0.3339, 0.9415], ["O", 0.3121, 0.6461, 0.7782]]}, "structure_after_r2scan": {"lattice_angstrom": [[9.567, 5.524, 0.0], [-9.567, 5.524, 0.0], [0.0, 0.0, 50.956]], "sites_fractional": [["Ga", 0.001, 0.5019, 0.5504], ["Ga", 0.1686, 0.8338, 0.5524], ["Ga", 0.0027, 0.0005, 0.5517], ["Ga", 0.165, 0.33, 0.5513], ["Ga", 0.3323, 0.6667, 0.5504], ["Ga", 0.3381, 0.1702, 0.5524], ["Ga", 0.4986, 0.5019, 0.5475], ["Ga", 0.6656, 0.8306, 0.5498], ["Ga", 0.5008, 0.0004, 0.55], ["Ga", 0.669, 0.3365, 0.5492], ["Ga", 0.8353, 0.6692, 0.5509], ["Ga", 0.8327, 0.1652, 0.5506], ["N", 0.1673, 0.6673, 0.5379], ["N", 0.3351, 0.0032, 0.5386], ["N", 0.1704, 0.1668, 0.5389], ["N", 0.3287, 0.499, 0.5375], ["N", 0.4995, 0.833, 0.5378], ["N", 0.5011, 0.3338, 0.5375], ["N", 0.6689, 0.6672, 0.5373], ["N", 0.8342, 0.9999, 0.5384], ["N", 0.6681, 0.1682, 0.5381], ["N", 0.8352, 0.5027, 0.5379], ["N", 0.0019, 0.8346, 0.5383], ["N", 0.9991, 0.3324, 0.5385], ["Ga", 0.1668, 0.6673, 0.4999], ["Ga", 0.333, 0.0004, 0.5003], ["Ga", 0.1675, 0.1666, 0.5003], ["Ga", 0.3317, 0.4998, 0.4995], ["Ga", 0.4997, 0.8331, 0.4996], ["Ga", 0.4995, 0.3323, 0.4994], ["Ga", 0.668, 0.6672, 0.4993], ["Ga", 0.8341, 0.0002, 0.5], ["Ga", 0.667, 0.1667, 0.4996], ["Ga", 0.834, 0.501, 0.4996], ["Ga", 0.0006, 0.8337, 0.5002], ["Ga", 0.0001, 0.3333, 0.5], ["N", 0.0, 0.5, 0.4871], ["N", 0.1667, 0.8333, 0.4871], ["N", 0.0, 0.0, 0.4871], ["N", 0.1667, 0.3333, 0.4871], ["N", 0.3333, 0.6667, 0.4871], ["N", 0.3333, 0.1667, 0.4871], ["N", 0.5, 0.5, 0.4871], ["N", 0.6667, 0.8333, 0.4871], ["N", 0.5, 0.0, 0.4871], ["N", 0.6667, 0.3333, 0.4871], ["N", 0.8333, 0.6667, 0.4871], ["N", 0.8333, 0.1667, 0.4871], ["Ga", 0.0, 0.5, 0.4487], ["Ga", 0.1667, 0.8333, 0.4487], ["Ga", 0.0, 0.0, 0.4487], ["Ga", 0.1667, 0.3333, 0.4487], ["Ga", 0.3333, 0.6667, 0.4487], ["Ga", 0.3333, 0.1667, 0.4487], ["Ga", 0.5, 0.5, 0.4487], ["Ga", 0.6667, 0.8333, 0.4487], ["Ga", 0.5, 0.0, 0.4487], ["Ga", 0.6667, 0.3333, 0.4487], ["Ga", 0.8333, 0.6667, 0.4487], ["Ga", 0.8333, 0.1667, 0.4487], ["N", 0.1667, 0.6667, 0.4361], ["N", 0.3333, 1.0, 0.4361], ["N", 0.1667, 0.1667, 0.4361], ["N", 0.3333, 0.5, 0.4361], ["N", 0.5, 0.8333, 0.4361], ["N", 0.5, 0.3333, 0.4361], ["N", 0.6667, 0.6667, 0.4361], ["N", 0.8333, 1.0, 0.4361], ["N", 0.6667, 0.1667, 0.4361], ["N", 0.8333, 0.5, 0.4361], ["N", 0.0, 0.8333, 0.4361], ["N", 1.0, 0.3333, 0.4361], ["Ga", 0.1667, 0.6667, 0.3977], ["Ga", 0.3333, 1.0, 0.3977], ["Ga", 0.1667, 0.1667, 0.3977], ["Ga", 0.3333, 0.5, 0.3977], ["Ga", 0.5, 0.8333, 0.3977], ["Ga", 0.5, 0.3333, 0.3977], ["Ga", 0.6667, 0.6667, 0.3977], ["Ga", 0.8333, 1.0, 0.3977], ["Ga", 0.6667, 0.1667, 0.3977], ["Ga", 0.8333, 0.5, 0.3977], ["Ga", 0.0, 0.8333, 0.3977], ["Ga", 1.0, 0.3333, 0.3977], ["N", 0.0, 0.5, 0.3852], ["N", 0.1667, 0.8333, 0.3852], ["N", 0.0, 0.0, 0.3852], ["N", 0.1667, 0.3333, 0.3852], ["N", 0.3333, 0.6667, 0.3852], ["N", 0.3333, 0.1667, 0.3852], ["N", 0.5, 0.5, 0.3852], ["N", 0.6667, 0.8333, 0.3852], ["N", 0.5, 0.0, 0.3852], ["N", 0.6667, 0.3333, 0.3852], ["N", 0.8333, 0.6667, 0.3852], ["N", 0.8333, 0.1667, 0.3852], ["Ga", 0.0, 0.5, 0.3468], ["Ga", 0.1667, 0.8333, 0.3468], ["Ga", 0.0, 0.0, 0.3468], ["Ga", 0.1667, 0.3333, 0.3468], ["Ga", 0.3333, 0.6667, 0.3468], ["Ga", 0.3333, 0.1667, 0.3468], ["Ga", 0.5, 0.5, 0.3468], ["Ga", 0.6667, 0.8333, 0.3468], ["Ga", 0.5, 0.0, 0.3468], ["Ga", 0.6667, 0.3333, 0.3468], ["Ga", 0.8333, 0.6667, 0.3468], ["Ga", 0.8333, 0.1667, 0.3468], ["N", 0.1667, 0.6667, 0.3342], ["N", 0.3333, 1.0, 0.3342], ["N", 0.1667, 0.1667, 0.3342], ["N", 0.3333, 0.5, 0.3342], ["N", 0.5, 0.8333, 0.3342], ["N", 0.5, 0.3333, 0.3342], ["N", 0.6667, 0.6667, 0.3342], ["N", 0.8333, 1.0, 0.3342], ["N", 0.6667, 0.1667, 0.3342], ["N", 0.8333, 0.5, 0.3342], ["N", 0.0, 0.8333, 0.3342], ["N", 1.0, 0.3333, 0.3342], ["H", 0.3333, 1.0, 0.3142], ["H", 0.1667, 0.1667, 0.3142], ["H", 0.3333, 0.5, 0.3142], ["H", 0.5, 0.8333, 0.3142], ["H", 0.6667, 0.6667, 0.3142], ["H", 0.6667, 0.1667, 0.3142], ["H", 0.8333, 0.5, 0.3142], ["H", 0.0, 0.8333, 0.3142], ["H", 1.0, 0.3333, 0.3142], ["Ga", 0.9985, 0.5001, 1.0], ["Ga", 0.1677, 0.8314, 0.0005], ["Ga", 0.9997, 0.003, 0.0012], ["Ga", 0.1679, 0.3335, 0.0025], ["Ga", 0.3309, 0.6625, 0.998], ["Ga", 0.3348, 0.1692, 0.9989], ["Ga", 0.4974, 0.4975, 0.0011], ["Ga", 0.6642, 0.8328, 0.9999], ["Ga", 0.4966, 0.9964, 0.9998], ["Ga", 0.6706, 0.3343, 0.9975], ["Ga", 0.8324, 0.6675, 0.0003], ["Ga", 0.8302, 0.1664, 0.0008], ["N", 0.1665, 0.6656, 0.0125], ["N", 0.3323, 0.0, 0.0123], ["N", 0.1676, 0.1652, 0.0133], ["N", 0.3341, 0.5009, 0.0135], ["N", 0.4975, 0.831, 0.0121], ["N", 0.5027, 0.3328, 0.0123], ["N", 0.666, 0.6673, 0.0124], ["N", 0.8315, 0.9989, 0.0127], ["N", 0.663, 0.1654, 0.0123], ["N", 0.8325, 0.5013, 0.0124], ["N", 0.0002, 0.8343, 0.0121], ["N", 0.998, 0.3333, 0.0129], ["Ga", 0.1671, 0.6663, 0.0507], ["Ga", 0.3335, 0.0005, 0.0507], ["Ga", 0.1675, 0.1664, 0.0513], ["Ga", 0.3339, 0.5011, 0.0513], ["Ga", 0.4992, 0.8328, 0.0505], ["Ga", 0.5007, 0.3328, 0.0505], ["Ga", 0.6666, 0.6668, 0.0509], ["Ga", 0.8328, 0.9998, 0.0511], ["Ga", 0.6657, 0.1669, 0.0506], ["Ga", 0.8327, 0.4995, 0.0507], ["Ga", 0.0002, 0.8333, 0.0509], ["Ga", 0.9995, 0.3336, 0.0511], ["N", 0.0, 0.5, 0.0635], ["N", 0.1667, 0.8333, 0.0635], ["N", 0.0, 0.0, 0.0635], ["N", 0.1667, 0.3333, 0.0635], ["N", 0.3333, 0.6667, 0.0635], ["N", 0.3333, 0.1667, 0.0635], ["N", 0.5, 0.5, 0.0635], ["N", 0.6667, 0.8333, 0.0635], ["N", 0.5, 0.0, 0.0635], ["N", 0.6667, 0.3333, 0.0635], ["N", 0.8333, 0.6667, 0.0635], ["N", 0.8333, 0.1667, 0.0635], ["Ga", 0.0, 0.5, 0.1019], ["Ga", 0.1667, 0.8333, 0.1019], ["Ga", 0.0, 0.0, 0.1019], ["Ga", 0.1667, 0.3333, 0.1019], ["Ga", 0.3333, 0.6667, 0.1019], ["Ga", 0.3333, 0.1667, 0.1019], ["Ga", 0.5, 0.5, 0.1019], ["Ga", 0.6667, 0.8333, 0.1019], ["Ga", 0.5, 0.0, 0.1019], ["Ga", 0.6667, 0.3333, 0.1019], ["Ga", 0.8333, 0.6667, 0.1019], ["Ga", 0.8333, 0.1667, 0.1019], ["N", 0.1667, 0.6667, 0.1145], ["N", 0.3333, 1.0, 0.1145], ["N", 0.1667, 0.1667, 0.1145], ["N", 0.3333, 0.5, 0.1145], ["N", 0.5, 0.8333, 0.1145], ["N", 0.5, 0.3333, 0.1145], ["N", 0.6667, 0.6667, 0.1145], ["N", 0.8333, 1.0, 0.1145], ["N", 0.6667, 0.1667, 0.1145], ["N", 0.8333, 0.5, 0.1145], ["N", 0.0, 0.8333, 0.1145], ["N", 1.0, 0.3333, 0.1145], ["Ga", 0.1667, 0.6667, 0.1529], ["Ga", 0.3333, 1.0, 0.1529], ["Ga", 0.1667, 0.1667, 0.1529], ["Ga", 0.3333, 0.5, 0.1529], ["Ga", 0.5, 0.8333, 0.1529], ["Ga", 0.5, 0.3333, 0.1529], ["Ga", 0.6667, 0.6667, 0.1529], ["Ga", 0.8333, 1.0, 0.1529], ["Ga", 0.6667, 0.1667, 0.1529], ["Ga", 0.8333, 0.5, 0.1529], ["Ga", 0.0, 0.8333, 0.1529], ["Ga", 1.0, 0.3333, 0.1529], ["N", 0.0, 0.5, 0.1655], ["N", 0.1667, 0.8333, 0.1655], ["N", 0.0, 0.0, 0.1655], ["N", 0.1667, 0.3333, 0.1655], ["N", 0.3333, 0.6667, 0.1655], ["N", 0.3333, 0.1667, 0.1655], ["N", 0.5, 0.5, 0.1655], ["N", 0.6667, 0.8333, 0.1655], ["N", 0.5, 0.0, 0.1655], ["N", 0.6667, 0.3333, 0.1655], ["N", 0.8333, 0.6667, 0.1655], ["N", 0.8333, 0.1667, 0.1655], ["Ga", 0.0, 0.5, 0.2039], ["Ga", 0.1667, 0.8333, 0.2039], ["Ga", 0.0, 0.0, 0.2039], ["Ga", 0.1667, 0.3333, 0.2039], ["Ga", 0.3333, 0.6667, 0.2039], ["Ga", 0.3333, 0.1667, 0.2039], ["Ga", 0.5, 0.5, 0.2039], ["Ga", 0.6667, 0.8333, 0.2039], ["Ga", 0.5, 0.0, 0.2039], ["Ga", 0.6667, 0.3333, 0.2039], ["Ga", 0.8333, 0.6667, 0.2039], ["Ga", 0.8333, 0.1667, 0.2039], ["N", 0.1667, 0.6667, 0.2164], ["N", 0.3333, 1.0, 0.2164], ["N", 0.1667, 0.1667, 0.2164], ["N", 0.3333, 0.5, 0.2164], ["N", 0.5, 0.8333, 0.2164], ["N", 0.5, 0.3333, 0.2164], ["N", 0.6667, 0.6667, 0.2164], ["N", 0.8333, 1.0, 0.2164], ["N", 0.6667, 0.1667, 0.2164], ["N", 0.8333, 0.5, 0.2164], ["N", 0.0, 0.8333, 0.2164], ["N", 1.0, 0.3333, 0.2164], ["H", 0.3333, 1.0, 0.2365], ["H", 0.1667, 0.1667, 0.2365], ["H", 0.3333, 0.5, 0.2365], ["H", 0.5, 0.8333, 0.2365], ["H", 0.6667, 0.6667, 0.2365], ["H", 0.6667, 0.1667, 0.2365], ["H", 0.8333, 0.5, 0.2365], ["H", 0.0, 0.8333, 0.2365], ["H", 1.0, 0.3333, 0.2365], ["O", 0.4968, 0.4954, 0.9645], ["O", 0.2816, 0.3536, 0.9115], ["N", 0.5833, 0.316, 0.7894], ["Zn", 0.3111, 0.004, 0.8592], ["Zn", 0.5059, 0.1732, 0.9529], ["O", 0.8024, 0.5917, 0.8307], ["Zn", 0.4992, 0.3801, 0.7141], ["O", 0.6517, 0.8577, 0.876], ["Zn", 0.3351, 0.7831, 0.6552], ["Zn", 0.6516, 0.8245, 0.665], ["Zn", 0.8288, 0.5105, 0.6064], ["Zn", 0.4977, 0.4858, 0.6546], ["O", 0.0096, 0.2979, 0.6379], ["O", 0.1238, 0.7423, 0.7478], ["Zn", 0.9923, 0.8454, 0.8928], ["N", 0.122, 0.1001, 0.653], ["Ga", 0.4228, 0.139, 0.7983], ["Zn", 0.6125, 0.022, 0.7716], ["O", 0.7825, 0.6602, 0.8792], ["Ga", 0.4017, 0.0857, 0.7449], ["O", 0.3354, 0.6656, 0.5874], ["O", 0.5164, 0.034, 0.8031], ["O", 0.3649, 0.9765, 0.6403], ["Zn", 0.4153, 0.5586, 0.7041], ["O", 0.764, 0.2688, 0.8398], ["O", 0.7793, 0.3538, 0.9021], ["O", 0.3735, 0.6855, 0.7239], ["O", 0.7185, 0.6522, 0.782], ["Zn", 0.4886, 0.6569, 0.9474], ["Zn", 0.6786, 0.3277, 0.7555], ["O", 0.6189, 0.4989, 0.6252], ["O", 0.5113, 0.0022, 0.5867], ["O", 0.9907, 0.8348, 0.7978], ["N", 0.1767, 0.8352, 0.589], ["O", 0.6645, 0.8341, 0.9627], ["Zn", 0.3299, 0.4993, 0.6015], ["Zn", 0.3265, 0.8132, 0.9449], ["Zn", 0.1029, 0.8984, 0.7639], ["O", 0.9114, 0.1389, 0.7191], ["Zn", 0.6073, 0.2939, 0.6683], ["Zn", 0.1647, 0.6689, 0.6045], ["N", 0.9641, 0.2047, 0.8713], ["Zn", 0.7283, 0.6445, 0.7419], ["Zn", 0.5338, 0.4536, 0.7776], ["O", 0.1646, 0.8316, 0.9631], ["Zn", 0.0456, 0.5176, 0.8257], ["O", 0.3729, 0.1888, 0.5895], ["O", 0.8381, 0.6719, 0.5876], ["O", 0.8305, 0.6747, 0.9628], ["O", 0.2217, 0.3965, 0.6908], ["N", 0.325, 0.6528, 0.9609], ["N", 0.3353, 0.1691, 0.9608], ["O", 0.466, 0.5083, 0.8558], ["O", 0.6724, 0.0504, 0.912], ["Zn", 0.9923, 0.3405, 0.6021], ["N", 0.9402, 0.5169, 0.795], ["Zn", 0.8347, 0.8441, 0.9485], ["O", 0.5308, 0.2355, 0.7275], ["Zn", 0.1778, 0.4351, 0.7848], ["O", 0.1557, 0.3289, 0.5878], ["Zn", 0.1747, 0.6593, 0.7111], ["O", 0.7549, 0.2017, 0.7504], ["Zn", 0.3267, 0.3288, 0.9473], ["O", 0.8087, 0.5123, 0.7394], ["O", 0.5243, 0.8528, 0.64], ["Zn", 0.7503, 0.3645, 0.8097], ["Zn", 0.0175, 0.8444, 0.6026], ["Zn", 0.8915, 0.9593, 0.7165], ["Zn", 0.6936, 0.6887, 0.609], ["Zn", 0.6626, 0.1728, 0.6026], ["O", 0.3514, 0.3981, 0.793], ["N", 0.0948, 0.2838, 0.76], ["Zn", 0.3365, 0.4467, 0.8276], ["Zn", 0.1417, 0.2208, 0.6233], ["N", 0.6815, 0.3372, 0.9594], ["Zn", 0.8396, 0.8668, 0.7775], ["O", 0.3015, 0.8241, 0.6903], ["Ga", 0.8667, 0.6406, 0.7963], ["O", 0.8677, 0.4832, 0.6405], ["Zn", 0.8623, 0.5427, 0.8914], ["Zn", 0.9796, 0.7484, 0.7199], ["O", 0.1472, 0.4174, 0.8246], ["O", 0.9956, 0.5049, 0.9636], ["O", 0.3085, 0.0934, 0.8276], ["Zn", 0.1017, 0.2896, 0.8971], ["Zn", 0.4283, 0.4871, 0.8918], ["Zn", 0.5032, 0.8944, 0.8892], ["O", 0.044, 0.476, 0.7257], ["Zn", 0.1956, 0.2027, 0.7784], ["Zn", 0.305, 0.7763, 0.7618], ["O", 0.1756, 0.6206, 0.6414], ["Zn", 0.9982, 0.1843, 0.9506], ["N", 0.4518, 0.9479, 0.7462], ["Zn", 0.5529, 0.0257, 0.6569], ["O", 0.4885, 0.9898, 0.9625], ["Zn", 0.1626, 0.6733, 0.8891], ["Zn", 0.9766, 0.6979, 0.8489], ["O", 0.7682, 0.2988, 0.687], ["Zn", 0.9968, 0.665, 0.9483], ["O", 0.7782, 0.9972, 0.7738], ["O", 0.0156, 0.7029, 0.9117], ["Ga", 0.7035, 0.7546, 0.8954], ["Zn", 0.1815, 0.4553, 0.656], ["Zn", 0.5899, 0.0943, 0.8372], ["Zn", 0.6505, 0.5732, 0.8478], ["Zn", 0.8751, 0.4603, 0.7078], ["Zn", 0.341, 0.9984, 0.6026], ["Ga", 0.9454, 0.9291, 0.6547], ["O", 0.8258, 0.1607, 0.588], ["Zn", 0.6264, 0.185, 0.8914], ["Zn", 0.0295, 0.2116, 0.8363], ["N", 0.2763, 0.0801, 0.7699], ["O", 0.1705, 0.3286, 0.9668], ["Zn", 0.1591, 0.4877, 0.9484], ["Zn", 0.9941, 0.5346, 0.7585], ["Zn", 0.1692, 0.0028, 0.9544], ["O", 0.4858, 0.495, 0.5832], ["Zn", 0.1034, 0.3351, 0.7223], ["Zn", 0.8073, 0.0456, 0.8864], ["Zn", 0.8278, 0.9919, 0.6016], ["O", 0.6601, 0.1994, 0.6393], ["Zn", 0.4186, 0.5975, 0.7558], ["O", 0.8239, 0.1588, 0.9646], ["O", 0.5065, 0.6403, 0.6724], ["O", 0.0001, 0.01, 0.9634], ["Zn", 0.8588, 0.3133, 0.6528], ["N", 0.914, 0.8426, 0.7412], ["O", 0.9985, 0.6486, 0.6928], ["N", 0.5225, 0.5269, 0.738], ["O", 0.7946, 0.868, 0.631], ["N", 0.023, 0.5603, 0.8641], ["O", 0.658, 0.8209, 0.586], ["O", 0.0995, 0.8923, 0.8606], ["O", 0.6056, 0.9811, 0.6913], ["O", 0.0165, 0.3355, 0.9268], ["O", 0.0258, 0.8227, 0.6415], ["Zn", 0.5035, 0.8322, 0.6031], ["N", 0.463, 0.3283, 0.6776], ["Ga", 0.902, 0.1643, 0.757], ["O", 0.6684, 0.3433, 0.5863], ["O", 0.8707, 0.8955, 0.9116], ["Zn", 0.22, 0.0018, 0.6494], ["Ga", 0.4522, 0.8739, 0.7126], ["Zn", 0.7396, 0.1486, 0.7115], ["O", 0.9961, 0.9986, 0.5878], ["Zn", 0.108, 0.9882, 0.8222], ["O", 0.3089, 0.4108, 0.6345], ["O", 0.0611, 0.12, 0.8096], ["Zn", 0.9041, 0.3457, 0.8677], ["Zn", 0.2625, 0.2542, 0.6742], ["O", 0.9959, 0.5015, 0.5869], ["Zn", 0.6612, 0.4957, 0.9513], ["Zn", 0.0102, 0.6507, 0.6553], ["Ga", 0.5176, 0.3651, 0.6001], ["O", 0.5692, 0.6192, 0.9165], ["O", 0.8293, 0.8789, 0.6827], ["Zn", 0.6616, 0.0011, 0.9476], ["N", 0.4883, 0.0422, 0.8704], ["O", 0.3273, 0.7777, 0.9074], ["Zn", 0.8393, 0.3326, 0.9404], ["O", 0.3119, 0.632, 0.78]]}, "definitions": "The barrier for holes is the channel's valence edge less the insulator's, and that for electrons is the insulator's conduction edge less the channel's. By our own rule, the glass's valence edge passes over one filled level for every 20 anions, which in oxides usually puts it 0.2 to 0.7 eV under the highest, and with nitrogen can put it further. Its conduction edge passes over up to as many empty levels that are spread over fewer than ten atoms.", "run_times": ["r²SCAN and HSE06 on the channel's crystal (4 atoms): 11 s on 16 vCPUs (Intel Xeon).", "melt, quench and vibrations of the glass with PET-MAD, 6 runs (137 atoms): 2,970 to 6,340 s each on 4 vCPUs (AMD EPYC).", "r²SCAN relaxation of the glass in the DFT code, 6 runs (137 atoms): 300 to 869 s each on 16 vCPUs (Intel Xeon).", "levels of the glass in the DFT code, once with HSE06 and twice with dielectric-dependent PBE0, 6 runs (137 atoms): 834 to 1,335 s each on 16 vCPUs (Intel Xeon).", "melt and quench of the insulator on the channel with PET-MAD, 10 runs (329 atoms): 1,541 to 2,357 s each on 16 vCPUs (AMD EPYC).", "r²SCAN relaxation of the stack in the DFT code, 10 runs (419 atoms): 474 to 959 s each on 16 vCPUs (Intel Xeon)."]}